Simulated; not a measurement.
{"formula": "La5Sb2NSe", "space_group": "P4/mmm", "property": "plasma frequency and Fermi velocity", "method": {"name": "r²SCAN+rVV10", "program": "The DFT code and BoltzTraP2 26.3.1", "known_error": "In our tests on 28 metals, its plasma frequencies missed the measured ones by 13% in the median and were mostly too high, most of all in the magnets Fe and FeSn, at 1.7 and 2.6 times the measured."}, "notes": ["BoltzTraP2 interpolated the bands from 216 irreducible k-points. The sums over the Fermi surface are at 300 K, without spin–orbit coupling. The plasma frequency is Drude's, unscreened. All electrons are taken to have one mean free path λ, which isn't calculated. Correlations that make electrons heavier are left out."], "values": {"plasma_frequency_eV": 2.86, "rms_fermi_velocity_1e5_m_per_s": 3.43, "resistivity_times_mean_free_path_1e-16_ohm_m2": 22.5, "lowest_plasma_frequency_eV": 1.75, "highest_plasma_frequency_eV": 3.28, "resistivity_times_mean_free_path_along_best_axis_1e-16_ohm_m2": 18.0, "resistivity_times_mean_free_path_along_worst_axis_1e-16_ohm_m2": 45.7}, "structure": {"cell": {"a": 4.762, "c": 11.742}, "sites": [["La", "1a", 0, 0, 0], ["La", "2e", 0, 0.5, 0.5], ["La", "2h", 0.5, 0.5, 0.2483], ["Sb", "2g", 0, 0, 0.2847], ["N", "1d", 0.5, 0.5, 0.5], ["Se", "1c", 0.5, 0.5, 0]], "relaxed_in": "r²SCAN+rVV10", "starting_structure": "a calculated one from the Alexandria database"}, "ground_state": {"method": "r²SCAN+rVV10", "program": "dft", "energy_above_hull_meV_per_atom": 113, "magnetic_order": "none"}, "notes_on_the_results": {"notes": ["The plasma frequency is 3.28 eV in the ab plane and 1.75 along c, with a root mean square of 2.86. On their own k-mesh, these sums have 0.79 states per eV and atom at the Fermi level.", "The resistivity times λ is 18.0 × 10⁻¹⁶ Ω m² in the ab plane and 45.7 along c, with a harmonic mean of 22.5."]}, "run_times": {"this_property": ["r²SCAN+rVV10 single point with band energies, 5 runs (9 atoms, 192 k-points): from 9 s (bands at 90 k-points) to 37 s (bands at 320 k-points) on 16 vCPUs, summing to 89 s.", "BoltzTraP2, band interpolation and Boltzmann transport, 3 runs (9 atoms, 7 bands): from 2 s (90 irreducible k-points) to 3 s (216 irreducible k-points) on 4 vCPUs (Intel Xeon), summing to 8 s.", "Together these used 24 vCPU-minutes."]}}